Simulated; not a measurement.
{"formula": "Mg15ZnO16", "space_group": "P4/mmm", "property": "quasiparticle band gap", "method": {"name": "G₀W₀ from r²SCAN with the DFT code's correction for the incomplete basis and the self-energy's off-diagonal terms, without phonons or spin–orbit coupling, but for the values that name the coupling", "program": "The DFT code, with the basis correction and the off-diagonal terms from", "known_error": "In our tests on 8 compounds of Zn, G₀W₀ from r²SCAN with the basis correction and the self-energy's diagonal alone missed 4 measured band gaps by 0.3 eV on average (by 11% in the median) and by 0.6 at worst, and was too wide in 3 and too narrow in 1. It lay from 0.13 eV below to 1.20 eV above the 4 measured optical gaps, which excitons can lower, and differed from them by 18% in the median. Spin–orbit coupling was included in those tests. This record also has the off-diagonal terms, which usually narrow the gaps of Zn's oxides. With them and with spin–orbit coupling, in 3 compounds of Zn, G₀W₀ from r²SCAN missed 3 measured band gaps by 0.2 eV on average (by 9% in the median) and by 0.3 at worst, and was too wide in 2 and too narrow in 1."}, "notes": ["Whether the gap is direct is left open, since the calculated cell is nearly 16 copies of a smaller one, whose bands it folds together.", "For the gap with spin–orbit coupling, each band edge is moved as the coupling moves it in r²SCAN.", "Excitons absorb light below this gap: by some tens of meV in a covalent semiconductor, by up to several tenths of an eV in an oxide, and by 1 to 4 eV where molecular ions or separate groups, such as NO₂⁻ or VO₄³⁻, hold them."], "values": {"band_gap_eV": 7.55, "gap_type": null, "least_direct_gap_eV": null, "numerical_error_eV": 0.25, "quasiparticle_weight_at_valence_top": 0.8, "quasiparticle_weight_at_conduction_bottom": 0.86, "gap_between_the_same_states_in_r²SCAN_eV": 5.03, "gap_between_the_same_states_with_bare_exchange_eV": 15.4, "band_gap_with_spin_orbit_eV": 7.55}, "structure": {"cell": {"a": 5.952, "c": 8.418}, "sites": [["Mg", "1a", 0, 0, 0], ["Mg", "1b", 0, 0, 0.5], ["Mg", "1c", 0.5, 0.5, 0], ["Mg", "2e", 0, 0.5, 0.5], ["Mg", "2f", 0, 0.5, 0], ["Mg", "8r", 0.25, 0.25, 0.2501], ["Zn", "1d", 0.5, 0.5, 0.5], ["O", "2g", 0, 0, 0.2497], ["O", "2h", 0.5, 0.5, 0.2471], ["O", "4i", 0, 0.5, 0.2504], ["O", "4j", 0.2499, 0.2499, 0], ["O", "4k", 0.2473, 0.2473, 0.5]], "relaxed_in": "r²SCAN", "starting_structure": "a guess, made by putting other elements into another crystal's structure, and relaxing or resizing it with learned potentials"}, "ground_state": {"method": "r²SCAN", "program": "dft", "energy_above_hull_meV_per_atom": 6, "band_gap_eV": 5.03, "magnetic_order": "none"}, "notes_on_the_results": {"notes": ["On 27 k-points, with the screening and the empty bands cut off at 100 eV, G₀W₀'s gap is an unconverged 7.10 eV between the two states that form the edges with the basis correction, but before the bands mix. Extrapolating the mesh, from 8 and 27 points, changes that by −0.01 eV. The DFT code's own correction for the incomplete basis, taken from two further runs on that finer mesh, one without it and one with it and with the program's own choice of bands and screening cutoff, changes it by +0.56 eV. The self-energy's off-diagonal terms, which let the bands mix, are from one more run on that mesh, and change the gap by −0.10 eV. The numerical error is about ±0.25 eV, mostly from the basis. The basis's share of that error isn't measured for this crystal, but is taken as 40% of the correction, and at least 0.25 eV. That of the mixing isn't estimated, and is left out.", "Leaving out phonons usually makes so wide a gap wider than the real one, but G₀W₀ itself can fall short here, and the two errors then partly cancel: against measured gaps with the phonons' narrowing removed, G₀W₀ from r²SCAN (with an extrapolated basis) was 0.3 eV too narrow in MgO and 0.9 in LiF.", "Where r²SCAN mixes Zn's filled 3d levels into the valence top, the off-diagonal terms can undo part of that and raise the top, though no second code has checked by how much.", "The weights Z, the gaps between the same states and any remark on the bands' order are for the states before they mix.", "The compact d levels of Zn converge very slowly with the basis in GW, so where they form a band edge, the gap rests on the DFT code's correction for that basis, and may be off by a few tenths of an eV. Its accuracy isn't established for Zn, where the error may be larger.", "Spin–orbit coupling changes r²SCAN's gap by under 0.02 eV.", "The quasiparticle equation is linearised, but for the off-diagonal terms' effect, which is the difference between its roots with and without them. The weights Z are from the runs without the basis correction.", "The DFT code gives the quasiparticle levels and their correction for the basis, and our own scripts extrapolate them in k-points and interpolate them onto a denser mesh of k-points."]}, "run_times": {"this_property": ["G₀W₀@r²SCAN quasiparticle energies with their ground state (32 atoms, 8 k-points, 806 bands, 100 eV screening cutoff): 37 s on 4 vCPUs (AMD EPYC).", "G₀W₀@r²SCAN quasiparticle energies with their ground state (32 atoms, 3×3×3 k-mesh, 806 bands, 100 eV screening cutoff): 22 s on 16 vCPUs (AMD EPYC).", "r²SCAN single point with band energies (32 atoms, 36 k-points, bands at 5 k-points): 14 s on 4 vCPUs (AMD EPYC).", "G₀W₀@r²SCAN quasiparticle energies without the basis correction, with their ground state (32 atoms, 3×3×3 k-mesh, 806 bands, 100 eV screening cutoff): 2.5 min on 4 vCPUs (Intel Xeon).", "G₀W₀@r²SCAN quasiparticle energies with the basis correction, with their ground state (32 atoms, 3×3×3 k-mesh, 549 bands, 100 eV screening cutoff): 3.0 min on 4 vCPUs (Intel Xeon).", "G₀W₀@r²SCAN quasiparticle energies with the basis correction and off-diagonal terms, with their ground state (32 atoms, 3×3×3 k-mesh, 549 bands, 100 eV screening cutoff): 93 s on 4 vCPUs (Intel Xeon).", "r²SCAN+SOC single point with band energies (32 atoms, 36 k-points, with a search for the band edges over many further k-points): 18 s on 16 vCPUs (AMD EPYC).", "Together these used 42 vCPU-minutes."]}}